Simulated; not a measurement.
{"film": "amorphous In–Zn oxide (In:Zn = 1:1)", "defect": "an oxygen vacancy", "method": "Plane-wave PAW DFT in VASP 6.6.1, with the potentials In_d, Ga_d_GW, Zn, O and H, at 450 eV, in a periodic amorphous cell of about 72 metal atoms, made self-consistent at the one k-point (¼, ¼, ¼). Each run begins with a rough one in PBEsol, which in a charged cell gives a BRMIX warning, as it starts from neutral atoms. Every run is a single point at a structure that r²SCAN relaxed in our DFT code, in a cell that a learned potential had quenched. A defect's structure is a minimum from a search about one site. It needn't be the lowest there, nor its charge the stable one. The cell has one defect for about 100 O, and a uniform background cancels any charge. Its O are matched to the perfect film's by the least movement, which also names any vacant site, and a distance from the defect is from the nearest of that site and its H. r²SCAN and LAK are meta-GGAs, and HSE06 is a screened hybrid. A shift is a core electron's binding energy, as XPS sees it, less its element's mean in the perfect cell. An initial-state shift has no hole, and is that of the depth of r²SCAN's 1s level, for the metals too. A shift with the hole comes from the cost in total energy of taking an electron from one atom's O 1s, In 3d, Ga 2p or Zn 2p shell and out of the cell, while the valence electrons relax, without spin, and the atoms and the other core electrons are held. That cost less the 1s level's depth is set against its mean over eight O, or two atoms of that metal, drawn at random from the perfect cell, and the difference is added to the initial-state shift. A defect's cell is aligned with the perfect one on the levels of the half of the atoms that lie furthest from the defect. The atoms described are any hydroxyl's O, the nearest metal to any H on metal and, where electrons are trapped, the nearby metal or pair of metals whose spheres gain most s electrons in r²SCAN. Beside an H, those must also match the metals that hold the electrons in our DFT code. If that leaves no O or no metal, the most changed one is added, which is that within 4 Å whose 1s level the defect moves most, up or down. In, Ga and Zn count as bonded to O within 2.65, 2.35 and 2.5 Å, and to H within 2.45, 2.2 and 2.25, and H to O within 1.3.", "film's_making": "The film is modelled by 7 cubic, periodic and stoichiometric cells of 162 atoms, with no surface and no hydrogen of their own. A learned potential cooled each from a melt, at 10 K/ps from 1,900 to 700 K, at no pressure. 5 more of this film's cells were dropped for beginning to crystallise. r²SCAN relaxed the cells to zero pressure, though a cube keeps a shear stress of about 1 GPa, and aged them: it put a vacancy (neutral, and +2) or a proton at each O, or a hydride beside each metal atom, relaxed, undid that and relaxed again, and kept any form that was over 0.04 eV lower with no O–O or metal–metal bond. A wider search can still find lower ones. A sputtered or ALD film isn't made so, and its structure may differ.", "known_errors": "An initial-state shift can have the wrong sign beside a defect: in our first 450 or so defects, r²SCAN's hole added 0.4 to 1.0 eV at a hydroxyl, and took 0.3 to 1.0 eV from a metal with trapped electrons, 0.2 ± 0.1 from a hydride's metal and 0.1 ± 0.2 from an O beside a vacancy. Beside a charged defect that was alone, with no free carriers, the shifts would be roughly 0.2 eV higher for each positive charge and lower for each negative one, which can be 100% of them, and that isn't added. The few drawn atoms leave the zero of the shifts with a hole unsure by about 0.04 eV, or 8% of a shift of 0.5 eV. In five defects' cells, a cutoff of 600 eV or four k-points moved r²SCAN's shifts by at most 0.01 eV, or 2% of their mean size. Between gases, such shifts were within about 5% of those of PySCF with all electrons, though each metal had only two or three gases. No larger cell was tried, and no second code has repeated a film.", "lab_check": "Against hydroxyls' measured O 1s shifts in eight crystalline hydroxides and oxyhydroxides, r²SCAN's were 14% (0.16 eV) off on average, mostly too small, which passes our bar of 25%. LAK's and HSE06's were 12% off. In amorphous InGaZnO₄, ZnGa₂O₄ and ZnAl₂O₄, seven separations of O 1s from a metal's line, less the same in that metal's own oxide, were 92% (0.23 eV) off in r²SCAN, which misses that bar, though the sources themselves scatter by 0.1 to 0.3 eV. The shifts of metal–metal bonds in GaSe and InSe had the right sign and were 33% too small, but are too few for a test. No shift at a vacancy or a hydride was checked.", "series": "XPS shifts: oxygen vacancies in amorphous In–Zn oxide (In:Zn = 1:1)", "cell": {"name": "cell 5, site 148", "atoms_with_no_defect": "In36 Zn36 O90", "side_Å": 12.79, "film's_density_g/cm³": 6.32}, "charge": "+2", "metals_about_the_vacant_site_in_the_perfect_film": "In4", "atoms_within_4_Å_of_the_defect_or_described_below,_by_their_numbers_in_this_cell,_xyz_in_Å": "the vacant site: 0.00 0.00 0.00; In 22: -0.48 -0.01 -2.23; O 93: 1.06 1.61 1.55; O 145: 1.11 -1.34 -1.79; In 9: -1.14 1.56 1.62; O 126: 0.87 1.70 -1.92; In 7: 2.06 1.75 -0.27; O 115: -0.49 -0.30 2.66; In 13: -0.18 -2.12 1.77; O 75: -2.81 0.46 0.80; O 99: -2.07 -1.32 -1.70; O 150: 1.64 -2.50 0.76; Zn 64: -2.83 -1.38 0.09; O 78: -1.12 3.08 0.19; O 133: 3.29 0.17 0.18; O 156: -1.53 -3.02 0.52; Zn 50: 1.38 0.44 3.12; O 109: -2.08 1.48 -2.32; In 30: 3.05 -1.56 -0.91; Zn 71: -1.53 -3.18 -1.57; Zn 49: -3.57 1.22 -0.99", "about_this_form": ["The film doesn't go back once this defect is undone, so its changes include a lasting rearrangement."], "atoms": [{"line": "O 1s of atom 133", "is": "the most changed O within 4 Å", "neighbours_(and_how_many_O_each_metal_has)": "In at 2.05 Å (4 O), In at 2.06 Å (5 O), In at 2.15 Å (6 O)", "from_the_defect_Å": 3.3, "in_the_perfect_film": "In at 2.08 Å (5 O), In at 2.12 Å (6 O), In at 2.12 Å (6 O)", "moved_from_there_Å": 0.13, "initial-state_shift_in_r²SCAN_eV": 0.26, "of_which_the_change_from_the_perfect_film_eV": 0.49, "shift_with_the_hole_eV": {"r²SCAN": 0.26, "LAK": 0.29, "HSE06": 0.32}}, {"line": "In 3d of atom 30", "is": "the most changed metal within 4 Å", "neighbours": "O at 2.06, 2.11, 2.14, 2.26 and 2.38 Å; nearest metal In at 3.37 Å", "from_the_defect_Å": 3.55, "in_the_perfect_film": "O at 2.08, 2.13, 2.16, 2.16 and 2.19 Å; nearest metal In at 3.38 Å", "moved_from_there_Å": 0.27, "initial-state_shift_in_r²SCAN_eV": 0.52, "of_which_the_change_from_the_perfect_film_eV": 0.61, "shift_with_the_hole_eV": {"r²SCAN": 0.51, "LAK": 0.5, "HSE06": 0.55}}], "other_atoms_within_4_Å": {"columns": "the atom (and its neighbours), its distance from the defect in Å, its initial-state shift in r²SCAN, and the change in that from the perfect film, in eV", "rows": ["In 22 (5 O) 2.28 0.32 0.18", "O 93 (In3Zn) 2.47 0.03 0.22", "O 145 (In3) 2.49 0.04 -0.16", "In 9 (5 O, was 6 O) 2.52 0.14 0.25", "O 126 (In3, was In4) 2.71 0.60 0.47", "In 7 (4 O, was 6 O) 2.72 0.59 0.46", "O 115 (In2Zn2) 2.72 0.50 0.24", "In 13 (5 O) 2.77 0.32 0.38", "O 75 (InZn3) 2.96 0.50 0.05", "O 99 (InZn3) 2.98 0.33 0.27", "O 150 (In4) 3.08 0.29 0.16", "Zn 64 (4 O) 3.15 0.50 0.21", "O 78 (In3, was In4) 3.28 -0.32 0.11", "O 156 (In2Zn2) 3.43 0.31 0.30", "Zn 50 (4 O) 3.44 0.56 0.22", "O 109 (In2Zn2) 3.45 0.30 0.03", "Zn 71 (5 O, was 4 O) 3.86 -0.05 0.12", "Zn 49 (4 O) 3.90 -0.15 -0.33"]}, "initial-state_shifts_in_r²SCAN_of_the_cell's_89_O": {"mean_change_from_the_perfect_film_of_the_11_within_4_Å_eV": 0.2, "greatest_eV": {"here": 0.76, "at_the_same_sites_in_the_perfect_film": 0.54}, "number_over_+0.8_eV": {"here": 0, "at_the_same_sites_in_the_perfect_film": 0}}, "rough_addition_to_the_shifts_beside_the_defect_if_it_were_alone,_with_no_background_or_free_carriers,_as_a_point_charge_in_the_film's_calculated_static_permittivity_eV": 0.36, "mean_seconds_for_one_hole_on_16_vCPUs,_with_the_last_two_starting_from_r²SCAN's_orbitals": {"the start in PBEsol": 212, "r²SCAN": 554, "LAK": 484, "HSE06": 2332}, "run_times": ["r²SCAN ground state, with core levels and field gradients, in VASP, 2 runs (161 to 162 atoms): 497 to 1,143 s each on 16 vCPUs (AMD EPYC).", "single points with a core hole in r²SCAN, then LAK, then HSE06, in VASP, 2 runs (161 atoms): 3,113 to 4,054 s each on 16 vCPUs (AMD EPYC).", "LAK ground state, with core levels and field gradients, in VASP (161 atoms): 774 s on 16 vCPUs (AMD EPYC).", "HSE06 ground state, with core levels and field gradients, in VASP (161 atoms): 3,193 s on 16 vCPUs (AMD EPYC)."]}